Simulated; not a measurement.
{"formula": "VP2O7", "space_group": "Fdd2", "property": "a calculation that gave no result", "of": {"calculation": "magnetocrystalline anisotropy", "settings": {"functional": "r2SCAN", "self-consistent": false}}, "method": {"name": "magnetocrystalline anisotropy, for the crystal as relaxed in r²SCAN+U (U = 1 eV on V)", "program": "dft"}, "notes": ["The remaining notes are on the crystal's structure and ground state.", "r²SCAN+U can choose the wrong magnetic order, or give one to a crystal that really has none.", "A U can give moments to a compound with one d electron that really has none, as it does the metal SrVO₃, and VO₂, whose ions really pair."], "caution": "The crystal's structure or ground state is in some doubt; see the notes after the results.", "structure": {"cell": {"a": 15.522, "b": 15.589, "c": 4.246}, "sites": [["V", "8a", 0, 0, 0], ["P", "16b", 0.0448, 0.2055, 0.2258], ["O", "8a", 0, 0, 0.6271], ["O", "16b", 0.029, 0.1222, 0.07], ["O", "16b", 0.0292, 0.2816, 0.9807], ["O", "16b", 0.1201, 0.4721, 0.6254]], "relaxed_in": "r²SCAN+U (U = 1 eV on V)", "starting_structure": "a calculated one from the Open Quantum Materials Database"}, "ground_state": {"method": "r²SCAN+U", "program": "dft", "energy_above_hull_meV_per_atom": 28, "magnetic_order": "antiferromagnetic"}, "notes_on_the_results": {"notes": ["The anisotropy is not settled, since the spins' response to spin–orbit coupling could not be solved in second variation. Self-consistent runs, which don't need that response, weren't made.", "The remaining notes are on the crystal's structure and ground state.", "The crystal lies 28 meV per atom above another structure of this formula, one from Alexandria in space group P-1."]}, "run_times": {"this_calculation": ["r²SCAN single point with force-theorem magnetic anisotropy, stopped by an error (20 atoms, 81 k-points, spin-polarised): 44 s on 16 vCPUs (AMD EPYC).", "r²SCAN single point (20 atoms, 81 k-points, spin-polarised): 27 s on 16 vCPUs (AMD EPYC).", "pymatgen, Ewald sums of magnetic dipoles: 1 s on 4 vCPUs (AMD EPYC).", "Together these used 19 vCPU-minutes."]}}